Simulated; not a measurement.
{"title": "Sn in place of Ga, by its depth in GaAs(001)-β2(2×4)", "sort": "surface segregation", "process": "epitaxy on GaAs from the vapour, or its doping, pretreatment or contamination", "equation": "Sn (deep) + Ga (shallow) → Sn (shallow) + Ga (deep)", "surface": "GaAs(001)-β2(2×4): two As dimers on top and one in a trench. It is clean.", "series": [{"series": "surface segregation, as the dopant changes (its sublattice: cation sites; crystal: GaAs; face: (001)-β2(2×4); cover: none)", "what_changes": "the dopant", "here": "Sn"}, {"series": "surface segregation, as the face changes (dopant: Sn; its sublattice: cation sites; crystal: GaAs; cover: none)", "what_changes": "the face", "here": "(001)-β2(2×4)"}], "method": {"slab": "The slab has 11 atomic layers, and was built at the bulk's r²SCAN+rVV10 lattice constants. Its lowest two layers are held, as is the underside's ending of H on three dangling bonds in four. The top's reconstruction and cover were chosen, and weren't tested against others. The dopant was relaxed from the lattice's sites, and from those with four neighbours in the lattice also with one bond stretched. No other form, such as an interstitial, was searched for. For this record DFT relaxed all but the 56 held atoms of the slab's 188 (Ga₇₅SnAs₈₈H₂₄), in a periodic cell of 15.97 by 15.97 Å at 90° (2.55 nm²) that is 27.5 Å high.", "dft": "Plane-wave PAW DFT in our DFT code, with a cutoff of 510 eV (around which the plane waves fade out), the single k-point (0.25, 0.25), Gaussian smearing of 0.02 eV and a dipole correction. Structures were converged on r²SCAN+rVV10's own forces, to 0.03 eV/Å unless a doubt says otherwise, by our optimiser, in which a learned potential only chooses the next point. Each energy is then a single point with a search for lower electronic states, magnetic ones included. The values in HSE06-D3(BJ), rev-vdW-DF2 and RPBE are such single points on r²SCAN+rVV10's structures, and not those methods' own minima or saddles. RPBE has no dispersion term, so can put a state that dispersion binds, as it does a large adsorbed molecule, far too high.", "search": "Each slab was relaxed by DFT from the built lattice, with no search for rebuilt forms, so a lower form may exist.", "warnings": "The optimiser's points go through the program's interface for dynamics, which can warn of a trajectory's energy whenever the search jumps to an unrelated structure. A real change of electronic state at a given structure shows against its single point, and is then listed as a doubt."}, "known_errors": ["This sort of step missed our check against measurements. Against 6 measured segregation enthalpies on Si(001) and Ge(001), r²SCAN+rVV10 was off by 0.29 eV on average (53% of their mean size), and too low in 4. On the same structures the error was 0.30 eV (53%) in HSE06-D3(BJ), 0.26 eV (47%) in rev-vdW-DF2, 0.28 eV (51%) in RPBE. Of 9 differences over 0.3 eV between those cases, r²SCAN+rVV10 had the right sign in 8, and was off by 0.39 eV (72%) on average. The references are all one laboratory's, from growth that may not have reached equilibrium, and no compound was checked.", "On our structures, mostly of non-metals, VASP's single points repeated 133 of r²SCAN+rVV10's barriers to 0.008 eV on average (1% of their mean size), and 159 reaction energies to 0.012 eV (1%). A finer k-mesh moved such values by under 0.01 eV on average (under 1%), and by 0.17 eV at most.", "Segregation energies can depend more on the k-mesh than that average, where the dopant gives a carrier. A dopant can also give its carrier to the surface's own states, and its energy then needn't have levelled off by the deep reference's layer.", "Energies are electronic ones, extrapolated to no smearing, with no zero-point, thermal or entropy terms and no spin–orbit coupling. They hold for this slab and coverage, and the slab's size wasn't varied for this case."], "doubts": ["Some of these results are doubtful; see the notes after them."], "values": [{"quantity": "segregation energy to the second atomic layer (a fourfold site)", "definition": "The neutral slab's energy with the Sn atom there, less that with it in the sixth atomic layer, so it's negative where the shallower site is favoured. There is one Sn atom to 255 Å² of the face, so neither state is the dilute bulk's. Where a layer has several such sites, the lowest counts.", "eV": {"r²SCAN+rVV10": -0.47, "HSE06-D3(BJ)": -0.46, "rev-vdW-DF2": -0.44, "RPBE": -0.43}, "agreement": "The slab's 3 methods with dispersion agree on the sign, and span 0.03 eV, or 6% of r²SCAN+rVV10's value. RPBE, without dispersion, has the same sign as r²SCAN+rVV10."}, {"quantity": "segregation energy to the second atomic layer (a threefold site)", "definition": "As for the value before, at this site.", "eV": {"r²SCAN+rVV10": -0.83, "HSE06-D3(BJ)": -0.87, "rev-vdW-DF2": -0.74, "RPBE": -0.72}, "agreement": "The slab's 3 methods with dispersion agree on the sign, and span 0.13 eV, or 16% of r²SCAN+rVV10's value. RPBE, without dispersion, has the same sign as r²SCAN+rVV10."}, {"quantity": "segregation energy to the fourth atomic layer", "definition": "As for the value before, at this site.", "eV": {"r²SCAN+rVV10": -0.36, "HSE06-D3(BJ)": -0.35, "rev-vdW-DF2": -0.36, "RPBE": -0.31}, "agreement": "The slab's 3 methods with dispersion agree on the sign, and span 0.01 eV, or 3% of r²SCAN+rVV10's value. RPBE, without dispersion, has the same sign as r²SCAN+rVV10."}], "states": {"about": "All of these are r²SCAN+rVV10's, unless a key names another method. An atom's number is its place in the cell, and a bonded neighbour is any atom within about 1.3 times the sum of the covalent radii, which at a saddle can be a mere contact. Bader's charges are left out where their basins were doubtful, and on a slab with covalent bonds between like atoms, where their signs can mislead. Löwdin's are on another scale, and are too positive by the electrons that their orbitals miss, as their mean shows. Atoms' moments are Hirshfeld's. A slab's gap and edges are those of the whole thin slab at its k-points, surface states and underside included, so they aren't the material's own. Those points omit Γ, so they can overstate even the slab's gap, and serve only to compare states. The dipole is the whole cell's, and is positive where its positive end is on top.", "each": [{"state": "Sn in the second atomic layer (a fourfold site)", "formula": "Ga₇₅SnAs₈₈H₂₄", "forms_relaxed_by_dft": 4, "bonded_neighbours_Å": {"Sn13": "As30 2.60, As3 2.64, As26 2.67, As4 2.69"}, "loewdin_charges_e": {"Sn13": 0.43, "mean of all atoms": 0.03}, "moments_muB": {"cell": 1.0, "Ga12": 0.44}, "gap_eV": {"r²SCAN+rVV10": 0.66, "HSE06-D3(BJ)": 0.88}, "band_edges_from_the_vacuum_eV": {"r²SCAN+rVV10": {"highest_filled": -4.61, "lowest_empty": -3.95}, "HSE06-D3(BJ)": {"highest_filled": -4.62, "lowest_empty": -3.75}}, "dipole_e_Å": -0.8, "positions_Å": "As3 3.98 6.82 21.36; As4 8.16 6.78 21.31; Sn13 6.01 6.16 19.81; As26 6.06 3.86 18.44; As30 6.06 8.08 18.05"}, {"state": "Sn in the second atomic layer (a threefold site)", "formula": "Ga₇₅SnAs₈₈H₂₄", "forms_relaxed_by_dft": 2, "bonded_neighbours_Å": {"Sn14": "As31 2.64, As4 2.65, As27 2.70"}, "loewdin_charges_e": {"Sn14": 0.36, "mean of all atoms": 0.03}, "moments_muB": {"cell": 1.0, "Sn14": 0.44, "As4": 0.12}, "gap_eV": {"r²SCAN+rVV10": 0.62, "HSE06-D3(BJ)": 0.92}, "band_edges_from_the_vacuum_eV": {"r²SCAN+rVV10": {"highest_filled": -5.31, "lowest_empty": -4.69}, "HSE06-D3(BJ)": {"highest_filled": -5.47, "lowest_empty": -4.55}}, "dipole_e_Å": -0.83, "positions_Å": "As4 7.89 6.82 21.35; Sn14 10.01 6.12 19.92; As27 10.05 3.92 18.37; As31 10.14 8.02 18.10"}, {"state": "Sn in the fourth atomic layer", "formula": "Ga₇₅SnAs₈₈H₂₄", "forms_relaxed_by_dft": 8, "bonded_neighbours_Å": {"Sn44": "As56 2.69, As28 2.73, As60 2.76, As27 2.76"}, "loewdin_charges_e": {"Sn44": 0.36, "mean of all atoms": 0.03}, "moments_muB": {"cell": 1.0, "As28": 0.21, "Sn44": 0.17, "As60": 0.16}, "gap_eV": {"r²SCAN+rVV10": 0.4, "HSE06-D3(BJ)": 0.61}, "band_edges_from_the_vacuum_eV": {"r²SCAN+rVV10": {"highest_filled": -4.42, "lowest_empty": -4.03}, "HSE06-D3(BJ)": {"highest_filled": -4.45, "lowest_empty": -3.83}}, "dipole_e_Å": -0.82, "positions_Å": "As27 9.91 3.95 18.58; As28 14.34 2.88 18.75; Sn44 12.34 4.03 17.28; As56 12.06 2.06 15.48; As60 12.09 6.09 15.47"}, {"state": "Sn in the sixth atomic layer", "formula": "Ga₇₅SnAs₈₈H₂₄", "forms_relaxed_by_dft": 10, "bonded_neighbours_Å": {"Sn75": "As59 2.59, As91 2.61, As95 2.63, As60 2.63"}, "loewdin_charges_e": {"Sn75": 0.49, "mean of all atoms": 0.03}, "moments_muB": {"cell": 1.0, "Ga14": 0.45}, "gap_eV": {"r²SCAN+rVV10": 0.66, "HSE06-D3(BJ)": 0.9}, "band_edges_from_the_vacuum_eV": {"r²SCAN+rVV10": {"highest_filled": -4.63, "lowest_empty": -3.97}, "HSE06-D3(BJ)": {"highest_filled": -4.66, "lowest_empty": -3.76}}, "dipole_e_Å": -1.22, "positions_Å": "As59 7.95 5.92 15.58; As60 12.25 5.96 15.76; Sn75 10.14 5.97 14.19; As91 10.09 3.92 12.59; As95 10.05 8.06 12.60"}]}, "notes_on_the_results": {"doubts": ["In the deep reference an unpaired carrier is trapped on Ga14, 5.7 Å from the dopant. So that is no neutral dopant in the bulk, and each value depends on the reference's depth, through the two charges' attraction."]}, "run_times": ["r²SCAN+rVV10 relaxation in our DFT code, with the learned potential PET-MAD choosing the steps, 24 runs (188 atoms): 1,838 to 12,459 s each on 32 vCPUs (AMD EPYC, Intel Xeon).", "r²SCAN+rVV10 single point in our DFT code, with a search for lower electronic states, 24 runs (188 atoms): 256 to 1,869 s each on 32 vCPUs (AMD EPYC, Intel Xeon).", "rev-vdW-DF2 single point in our DFT code, with a search for lower electronic states, 4 runs (188 atoms): 236 to 702 s each on 32 vCPUs (AMD EPYC, Intel Xeon).", "RPBE single point in our DFT code, with a search for lower electronic states, 4 runs (188 atoms): 204 to 1,253 s each on 32 vCPUs (AMD EPYC, Intel Xeon).", "HSE06-D3(BJ) single point in our DFT code, with a search for lower electronic states, 4 runs (188 atoms): 59 to 64 s each on one H100."]}